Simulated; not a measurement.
{"what": "Modifying a surface, as before an etch: added HCl, on bare hexagonal La₂O₃(0001)", "coverage": "7 HCl molecules in the cell, which is 5.8 per nm², or 7/9 for each (1×1) cell of the unreconstructed face", "series": "The coverage changes, through 1, 2, 4, 7, 9 and 14 in the cell.", "method": "Plane-wave PAW DFT in our DFT code, with a smooth cutoff centred on 570 eV, a Γ-centred 2×2 mesh, a dipole correction, and Gaussian smearing of 0.02 eV, extrapolated to zero. Slabs and gases were relaxed in r²SCAN+rVV10. RPBE, rev-vdW-DF2 and HSE06 are single points on the r²SCAN+rVV10 structures and lattice, and of those only rev-vdW-DF2 has dispersion. The cell keeps the untreated lattice, so a modified layer can be strained. Energies have no zero-point, thermal or spin–orbit terms, and none is a barrier. Each slab's energy had a search for lower electronic states, spin-polarised ones included (a lighter one in HSE06). Each gas is the lowest of a few shapes, in each functional's own lowest spin, which needn't be the measured ground state.", "starting_surface": "La₃₆O₅₄, over 120.3 Å². The slab was cut from the bulk crystal, with 2 layers of five planes, of which the lowest is held. Its back is bare and relaxed.", "search": "Basin hopping with short anneals, on the learned potentials PET-MAD-XS and PET-MAD-S (1.6), which have no spin, tried 12,418 structures, with the added atoms on the surface, in its bonds and beneath it. From the lowest, 200 more were tried on another learned potential. The lowest structures at a neighbouring coverage (after a further search) and with other added elements were also tried here, first on a learned potential. The structure shown was missed by this coverage's own search, and made from the lowest with another element in the added one's place. The surface's own atoms could move, but none was added or lost. A structure didn't count if a molecule had come off (but for a hydride that hydrogen bonds hold), if two like added atoms had bonded, if one lay among the held atoms, or if it stood over 6 Å above the starting top. DFT calculated 22 of them and relaxed 18, with PET-MAD-S choosing the optimiser's steps. The lowest in this cell needn't be the real surface's form, nor one that it can reach.", "known_errors": "This surface's values haven't been checked against measurements. On elemental metals, r²SCAN+rVV10 overbound 14 measured adatoms by a mean 12% of their bonds (0.41 eV), and RPBE erred by 5%. Against nine measured enthalpies of reactions among main-group gases, the bare electronic energies were off by a mean 2% (0.16 eV) in r²SCAN+rVV10, 8% in RPBE, 5% in rev-vdW-DF2 and 2% in HSE06. Against four of tungsten's fluorides, which also lack spin–orbit coupling, r²SCAN+rVV10 overbound by a mean 7% (0.9 eV). Removal energies haven't been checked against measurements, and aren't etch rates. They can jump by several eV between coverages, with how well the hole heals. Of about 1,600 whose remaining atoms another calculation also reached, a fifth were over 10% lower with the rest in its lowest known form. RPBE's removal energies can be far below the others'. In one test each on Si, TiN and HfO₂, relaxing the slabs in RPBE at its own volume raised them by 1, 5 and 19% (up to 0.65 eV), which closed under a fifth of that difference. A second search, twice as hard and from another seed, ended over 0.05 eV a cell above or below the first in 3 of 78 plain overlayers, and in 33 of 76 rebuilt layers. Those 33 differed by a median 3% of the mean reaction energy (0.04 eV), and four by over 10%. On the same structures and one k-point, VASP differed from our DFT code by a mean 0.7% in both 173 reaction energies (0.01 eV) and 100 removal energies (0.03 eV). Lower structures can still have been missed. A rebuilt layer's shift of levels depends on the structure that its search ended in, which all the methods share. In 76 such layers a second search moved it by a mean 22% (0.24 eV) in r²SCAN+rVV10, and by up to 2 eV, with a change of sign. It moved 78 plain overlayers' shifts by a mean 4%, and seven of those by 0.05 to 0.5 eV.", "lowest_structure_in_r²SCAN+rVV10": "Back bonds broken in the cell: 30. Added atoms that lie beneath a neighbour, other than H on N, O or a halogen: 2. Atoms other than H, N, O, S and halogens that lie over 1.2 Å from the starting places that they best match: 9 La (up to 3.6 Å; 2 lifted by over 1.5 Å, and at most 3.0). With so many moved, another matching of the atoms could give far fewer broken and new bonds. Still whole: 0 of the 7 HCl. New bonds among the surface's own atoms: 12 La–O.", "reaction_energies_eV (negative is downhill)": [{"reaction": "HCl(g) → HCl(surface, split or whole)", "mean_from_the_starting_surface": {"r²SCAN+rVV10": -2.27, "RPBE": -1.76, "rev-vdW-DF2": -2.05, "HSE06": -2.21}, "methods_on_its_sign": "they agree", "mean_from_4_to_7_in_the_cell": {"r²SCAN+rVV10": -2.01, "RPBE": -1.36, "rev-vdW-DF2": -1.78, "HSE06": -1.78}}], "taking_off_an_atom": {"about": "The energy to take one atom of the surface into the gas, alone or with ligands from within 5 Å. PET-MAD-S ranked up to 12 unlike atoms that have enough within that reach, mostly with only their own and the nearest others, and DFT relaxed what the easiest of those left behind. That had no further search, so each value is an upper bound on its reaction's energy in this cell. A lone atom was taken from a modified site. Bonds and moves are net changes, since a like atom can drop into the hole. Only these products were tried.", "from_this_surface": [{"leaves_as": "LaCl₃(g)", "its_unpaired_electrons_in_r²SCAN+rVV10": 0, "energy_eV": {"r²SCAN+rVV10": 7.52, "RPBE": 4.22, "rev-vdW-DF2": 6.82, "HSE06": 5.92}, "methods_on_the_sign": "they agree", "bonds_cut": {"La–O": 3, "La–Cl": 7}, "net_bonds_gained_by_the_rest": {"La–Cl": 1, "La–O": 1}, "its_ligands": "It had 3 of its 3 ligands already.", "atoms_tried": 7, "largest_move_of_the_rest_Å": 2.18, "with_the_rest_in_its_lowest_known_form": {"about": "Another calculation reached a lower structure of the remaining atoms, by taking LaCl₃ off the surface with added HCl (7 in the cell), in another structure of that surface. Getting there from this one may take several hops, which weren't calculated.", "energy_eV": {"r²SCAN+rVV10": 6.17, "RPBE": 5.48, "rev-vdW-DF2": 5.92, "HSE06": 6.15}}}, {"leaves_as": "H₂O(g)", "its_unpaired_electrons_in_r²SCAN+rVV10": 0, "energy_eV": {"r²SCAN+rVV10": 1.39, "RPBE": 0.7, "rev-vdW-DF2": 1.22, "HSE06": 1.13}, "methods_on_the_sign": "they agree", "bonds_cut": {"La–O": 2, "O–H": 1}, "its_ligands": "It had 1 of its 2 ligands, and took 1 from other atoms.", "atoms_tried": 10, "largest_move_of_the_rest_Å": 0.47}]}, "the_modified_layer": {"about": "All in r²SCAN+rVV10, as means over each group. For the surface's own atoms, two numbers are the values before and after the modification. Bonds are judged by distance. A back bond joins two of the starting surface's atoms, other than H and terminal groups, and counts as broken once it's 25% longer or another atom has gone into it. ICOHP (more negative for a stronger covalent bond, and not a bond energy) and the bond order ICOBI come from our DFT code's own, still provisional projection, and compare only between bonds of the same elements. Bader's charges are left out where their basins are in doubt. Löwdin's depend on the projection, and show only trends. An H on an anion can lie near enough to La to count as bonded to it, here and in the removals, which is only a contact.", "added_atoms": [{"atoms": "4 Cl, bonded to 3 La", "height_over_those_Å": 1.57, "Bader_charge_e": -0.79, "Löwdin_charge_e": -0.39, "Cl–La": {"length_Å": 3.049, "range_Å": [2.92, 3.32], "ICOHP_eV": -2.09, "ICOBI": 0.32}}, {"atoms": "2 Cl, bonded to 3 La, with at least one of those over 0.6 Å above it", "height_over_those_Å": -0.03, "Bader_charge_e": -0.79, "Löwdin_charge_e": -0.35, "Cl–La": {"length_Å": 3.081, "range_Å": [2.99, 3.19], "ICOHP_eV": -1.81, "ICOBI": 0.26}}, {"atoms": "1 Cl, bonded to 2 La", "height_over_those_Å": 1.97, "Bader_charge_e": -0.78, "Löwdin_charge_e": -0.43, "Cl–La": {"length_Å": 2.931, "range_Å": [2.84, 3.02], "ICOHP_eV": -2.68, "ICOBI": 0.44}}, {"atoms": "7 H, bonded to 1 O", "height_over_those_Å": 0.47, "Bader_charge_e": 0.57, "Löwdin_charge_e": 0.38, "H–O": {"length_Å": 0.968, "ICOHP_eV": -9.36, "ICOBI": 0.79}}], "lowest_and_highest_added_atom_over_the_starting_top_Å": [-0.96, 3.6], "mean_distance_to_the_nearest_like_added_atom_Å": {"H": 3.95, "Cl": 3.76}, "the_surface's_atoms": [{"atoms": "5 La, bonded to 1 Cl of the added atoms", "rise_Å": 0.35, "Bader_charge_e": [2.08, 2.11], "change_of_Löwdin_charge_e": -0.05, "back_bonds_an_atom": {"before": 6.4, "kept": 4.8, "broken": 1.6, "new": {"O": 0.8}}, "kept_back_bonds": {"to": "O", "length_Å": [2.482, 2.413], "ICOHP_eV": [-3.46, -3.67], "ICOBI": [0.508, 0.51]}}, {"atoms": "3 La, bonded to 2 Cl of the added atoms", "rise_Å": 0.53, "Bader_charge_e": [2.09, 2.11], "change_of_Löwdin_charge_e": -0.09, "back_bonds_an_atom": {"before": 6.0, "kept": 3.7, "broken": 2.3, "new": {"O": 1.0}}, "kept_back_bonds": {"to": "O", "length_Å": [2.484, 2.376], "ICOHP_eV": [-3.6, -4.16], "ICOBI": [0.547, 0.599]}}, {"atoms": "1 lifted La, bonded to 2 Cl of the added atoms", "rise_Å": 3.0, "Bader_charge_e": [2.09, 2.12], "change_of_Löwdin_charge_e": -0.01, "back_bonds_an_atom": {"before": 6.0, "kept": 3.0, "broken": 3.0}, "kept_back_bonds": {"to": "O", "length_Å": [2.473, 2.304], "ICOHP_eV": [-3.68, -4.88], "ICOBI": [0.557, 0.728]}}, {"atoms": "1 La, bonded to 3 Cl of the added atoms", "rise_Å": 0.39, "Bader_charge_e": [2.09, 2.09], "change_of_Löwdin_charge_e": -0.11, "back_bonds_an_atom": {"before": 6.0, "kept": 3.0, "broken": 3.0, "new": {"O": 1.0}}, "kept_back_bonds": {"to": "O", "length_Å": [2.473, 2.362], "ICOHP_eV": [-3.68, -4.25], "ICOBI": [0.557, 0.623]}}, {"atoms": "1 lifted La, bonded to 4 Cl of the added atoms", "rise_Å": 2.16, "Bader_charge_e": [2.09, 2.14], "change_of_Löwdin_charge_e": -0.02, "back_bonds_an_atom": {"before": 6.0, "kept": 3.0, "broken": 3.0}, "kept_back_bonds": {"to": "O", "length_Å": [2.597, 2.362], "ICOHP_eV": [-2.8, -4.2], "ICOBI": [0.436, 0.618]}}, {"atoms": "5 O, bonded to 1 H of the added atoms", "rise_Å": 1.06, "Bader_charge_e": [-1.4, -1.33], "change_of_Löwdin_charge_e": -0.01, "back_bonds_an_atom": {"before": 4.2, "kept": 2.6, "broken": 1.6, "new": {"La": 0.4}}, "kept_back_bonds": {"to": "La", "length_Å": [2.518, 2.529], "ICOHP_eV": [-3.37, -2.78], "ICOBI": [0.511, 0.371]}}, {"atoms": "2 lifted O, bonded to 1 H of the added atoms", "rise_Å": 3.53, "Bader_charge_e": [-1.43, -1.31], "change_of_Löwdin_charge_e": 0.05, "back_bonds_an_atom": {"before": 6.0, "kept": 2.5, "broken": 3.5, "new": {"La": 0.5}}, "kept_back_bonds": {"to": "La", "length_Å": [2.719, 2.616], "ICOHP_eV": [-1.96, -2.69], "ICOBI": [0.316, 0.377]}}], "broken_back_bonds_in_the_cell": 30}, "levels_eV": {"about": "The edges are the highest filled and lowest empty levels on the mesh, from the vacuum over the top face. The whole slab's are often states of its untreated back, so the upper half's take only levels with a third or more of their weight above about the starting slab's middle, and can jump by 1 eV or more as a level crosses that share. They are a thin slab's, which may be surface states, and aren't the bulk's ionisation energy or electron affinity.", "edges": {"r²SCAN+rVV10": {"before": {"whole_slab": [-5.77, -1.34], "upper_half": [-5.77, -1.35]}, "after": {"whole_slab": [-5.84, -1.95], "upper_half": [-6.16, -1.96]}}, "HSE06": {"before": {"whole_slab": [-6.39, -1.05], "upper_half": [-6.39, -1.05]}, "after": {"whole_slab": [-6.43, -1.59], "upper_half": [-6.76, -1.59]}}}, "rise_of_the_vacuum_level_over_the_held_atoms'_potential": {"r²SCAN+rVV10": 0.06, "RPBE": 0.17, "rev-vdW-DF2": 0.04, "HSE06": 0.01}}, "other_structures": {"others_that_r²SCAN+rVV10_relaxed_to_within_0.01_to_0.2_eV_a_cell": 3, "some_with_other_sites_or_bonds (which needn't be the next lowest)": [{"r²SCAN+rVV10_energy_above_this_one_eV_a_cell": 0.06, "added_atoms": "7 Cl bonded to 3 La; 5 H bonded to 1 O; 2 H bonded to 1 La and 1 O. Broken bonds of the surface's own: 9. New ones: 6."}, {"r²SCAN+rVV10_energy_above_this_one_eV_a_cell": 0.08, "added_atoms": "7 Cl bonded to 3 La; 6 H bonded to 1 O; 1 H bonded to 1 La and 1 O. Broken bonds of the surface's own: 10. New ones: 7."}, {"r²SCAN+rVV10_energy_above_this_one_eV_a_cell": 0.31, "added_atoms": "7 Cl bonded to 3 La; 4 H bonded to 1 La and 1 O; 3 H bonded to 1 O. Broken bonds of the surface's own: 9. New ones: 7."}]}, "structure": {"about": "Relaxed in r²SCAN+rVV10, in Cartesian Å, and without its 54 deepest atoms.", "cell": [[11.786, 0.0, 0.0], [-5.893, 10.207, 0.0], [0.0, 0.0, 30.0]], "added": ["H 6.05 5.71 15.88", "Cl 2.57 9.81 15.71", "H 5.40 1.44 14.40", "Cl 3.78 4.50 14.40", "H 10.03 1.12 14.31", "Cl -1.59 7.99 14.18", "Cl 7.83 4.39 14.14", "H -0.48 4.97 14.10", "Cl 1.88 0.85 14.09", "H 3.27 8.53 11.62", "Cl 5.29 6.32 11.60", "H 3.05 5.71 11.50", "Cl -3.04 6.08 11.34", "H -3.74 8.08 11.31"], "others": ["O 5.95 6.60 15.53", "La 3.81 7.48 14.67", "La 7.36 7.31 13.82", "O 5.52 8.53 13.73", "O 5.67 1.30 13.49", "O 9.92 1.25 13.35", "O -0.17 4.75 13.21", "O 2.28 7.85 13.09", "La 7.73 0.10 12.82", "La 1.86 3.32 12.53", "La 0.38 6.98 12.05", "La 5.83 3.36 12.05", "La 3.99 0.06 12.03", "La 9.80 3.31 12.02", "La 5.70 10.18 11.98", "O -3.98 8.85 11.84", "O 7.77 2.12 11.56", "O 3.70 2.39 11.52", "O 0.15 9.27 11.52", "O 0.18 2.34 11.44", "O 2.19 5.36 11.23", "O 3.49 9.36 11.16", "O -0.03 6.73 9.88", "O 5.89 3.49 9.85", "O -1.96 3.45 9.82", "O -2.04 10.17 9.81", "O 5.91 10.16 9.75", "La 7.84 2.39 8.81", "La -0.14 9.00 8.80", "La 4.03 2.21 8.77", "La -0.11 2.19 8.76", "La 4.03 9.11 8.67", "La 1.87 5.73 8.66", "La -3.94 9.22 8.66", "La -1.85 5.60 8.64", "La 5.88 5.56 8.64"]}, "run_times": ["r²SCAN+rVV10 relaxation of the starting surface in our DFT code, with other functionals' single points (90 atoms): 2,592 s on 16 vCPUs (Intel Xeon).", "r²SCAN+rVV10 relaxations of a gas in our DFT code, with other functionals' single points, 3 runs (2 to 4 atoms): 187 to 800 s each on 8 vCPUs (AMD EPYC, Intel Xeon).", "relaxations with the treatment undone, on the learned potential PET-MAD-S (1.6): 33 s on 16 vCPUs (AMD EPYC 9755).", "HSE06 single points in our DFT code, from r²SCAN+rVV10's states, 2 runs (90 to 104 atoms): 48 to 110 s each on one H100.", "basin hopping on the learned potentials PET-MAD-XS and PET-MAD-S (1.6), 3 runs (104 atoms): 2,616 to 4,115 s each on 16 vCPUs (AMD EPYC, Intel Xeon).", "random changes to structures, with no calculation: 5 s on 4 vCPUs (AMD EPYC).", "relaxations with a learned potential, and not DFT, 5 runs (104 atoms): 1 to 28 s each on one shared H100.", "r²SCAN+rVV10 relaxations of a coverage's candidates in our DFT code, with other functionals' single points, 3 runs (104 atoms): 1,132 to 6,521 s each on 16 vCPUs (AMD EPYC 9755, Intel Xeon).", "r²SCAN+rVV10 relaxations of the surfaces that products leave behind, in our DFT code, with other functionals' single points (100 atoms): 3,513 s on 16 vCPUs (AMD EPYC 9755)."]}